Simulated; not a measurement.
{"formula": "NaAsF6", "space_group": "R-3", "property": "band gap", "method": {"name": "HSE06, without phonons or spin–orbit coupling, but for the values that name the coupling", "program": "dft"}, "notes": ["Coordinates of k are in the reciprocal axes of the conventional cell."], "values": {"band_gap_eV": 8.29, "gap_type": "indirect", "valence_top_at": "zone-boundary point k = (0, 0.5, 1)", "conduction_bottom_at": "Γ", "least_direct_gap_eV": 8.35, "least_direct_gap_at": "Γ", "band_gap_with_spin_orbit_eV": 8.29}, "structure": {"cell": {"a": 5.154, "c": 14.157}, "sites": [["Na", "3a", 0, 0, 0], ["As", "3b", 0, 0, 0.5], ["F", "18f", 0.0112, 0.2806, 0.571]], "relaxed_in": "r²SCAN", "starting_structure": "a calculated one from the Materials Project"}, "ground_state": {"method": "r²SCAN", "program": "dft", "energy_above_hull_meV_per_atom": 0, "band_gap_eV": 6.68, "magnetic_order": "none"}, "notes_on_the_results": {"notes": ["Spin–orbit coupling doesn't change the gap in r²SCAN on this structure, and so is taken not to change HSE06's."], "on_the_method": {"known_error": "In our tests on 19 halides to which it gave over 6 eV, HSE06 was 2 eV narrower than the measured gap on average."}}, "run_times": {"this_property": ["HSE06 single point (8 atoms, 4×4×4 k-mesh): 9 s on 16 vCPUs (AMD EPYC).", "r²SCAN+SOC single point with band energies (8 atoms, 98 k-points, with a search for the band edges over many further k-points): 6 s on 16 vCPUs (AMD EPYC).", "Together these used 4.0 vCPU-minutes.", "Of these, the runs added for a study of the band edges with spin–orbit coupling (methods run: r²SCAN+SOC) used 96 vCPU-seconds.", "A calculation may also rest on runs that weren't added for it."]}}